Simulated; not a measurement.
{"formula": "K6MgO4", "space_group": "P6_3mc", "property": "Seebeck coefficient against doping and temperature", "of": {"carriers": "electrons"}, "method": {"name": "Boltzmann equation at a constant relaxation time, on r²SCAN's bands with spin–orbit coupling", "program": "The DFT code and BoltzTraP2 26.3.1", "known_error": "In our only tests with gaps over 1 eV in r²SCAN, on three oxides and TiCoSb, whose gaps reach 2.2 eV, it fell short of all 14 measured coefficients, typically by a third."}, "notes": ["BoltzTraP2 interpolated the bands from 33 k-points that symmetry leaves distinct, and misses further points near the edges by about 2 meV.", "Each mass is that of one parabolic band with as many electrons and the same conductivity or Seebeck coefficient.", "The values without an axis are for grains of all orientations side by side.", "While one sign of carrier conducts, the coefficient depends on how the relaxation time changes with energy, and not on its length. The second set of values has scattering in proportion to the density of states, which in doped crystals missed measurements by more, nearly always falling short, and sometimes had the wrong sign.", "The highest power factor is sought among the dopings of 10¹⁷ to 10²¹ per cm³ that give the coefficient the carriers' own sign, and leave the Fermi level within 0.5 eV of the gap.", "Doping only moves the Fermi level in the static crystal's bands, which is crude at 10²¹ per cm³. Phonon drag and polarons are left out, and whether the crystal can be so doped or so heated isn't calculated.", "The remaining notes are on the crystal's structure and ground state.", "The gap in r²SCAN is typically 20 to 30% too narrow, by our tests."], "structure": {"cell": {"a": 8.451, "c": 6.571}, "sites": [["K", "6c", 0.1444, 0.8556, 0], ["K", "6c", 0.4645, 0.5355, 0.322], ["Mg", "2b", "1/3", "2/3", 0.717], ["O", "2b", "1/3", "2/3", 0.0219], ["O", "6c", 0.2016, 0.7984, 0.6172]], "relaxed_in": "r²SCAN", "starting_structure": "a calculated one from the Materials Project"}, "values": {"net_doping_per_cm3": [1e+18, 1e+19, 1e+20, 1e+21], "seebeck_coefficient_microvolt_per_K": {"300 K": [-421, -230, -79, -16], "600 K": [-514, -318, -140, -32], "900 K": [-568, -371, -184, -49]}, "seebeck_coefficient_with_scattering_by_density_of_states_microvolt_per_K": {"300 K": [-367, -180, -46, 20], "600 K": [-457, -262, -89, 22], "900 K": [-507, -310, -125, 9]}, "seebeck_coefficient_by_axis_microvolt_per_K": {"a": {"300 K": [-421, -229, -78, -5], "600 K": [-512, -316, -137, -8], "900 K": [-562, -365, -177, -14]}, "c": {"300 K": [-422, -231, -82, -32], "600 K": [-518, -322, -146, -63], "900 K": [-579, -382, -198, -89]}}, "conductivity_over_relaxation_time_1e18_per_ohm_m_s": {"300 K": [0.047, 0.46, 4.2, 23], "600 K": [0.043, 0.42, 3.9, 21], "900 K": [0.038, 0.38, 3.5, 20]}, "conductivity_over_relaxation_time_by_axis_1e18_per_ohm_m_s": {"a": {"300 K": [0.047, 0.46, 4.2, 20], "600 K": [0.042, 0.42, 3.8, 18], "900 K": [0.037, 0.37, 3.4, 16]}, "c": {"300 K": [0.047, 0.46, 4.3, 28], "600 K": [0.043, 0.43, 4.0, 28], "900 K": [0.04, 0.4, 3.8, 28]}}, "fermi_level_above_the_conduction_band_bottom_eV": {"300 K": [-0.06, 0.0, 0.12, 0.45], "600 K": [-0.18, -0.06, 0.1, 0.44], "900 K": [-0.33, -0.14, 0.06, 0.42]}, "conductivity_mass_in_electron_masses": {"300 K": [0.6, 0.61, 0.67, 1.2], "600 K": [0.66, 0.67, 0.72, 1.3], "900 K": [0.74, 0.75, 0.8, 1.4]}, "seebeck_mass_in_electron_masses": {"300 K": [0.57, 0.57, 0.59, 0.54], "600 K": [0.59, 0.59, 0.6, 0.54], "900 K": [0.6, 0.6, 0.6, 0.55]}, "highest_power_factor_over_relaxation_time_1e10_W_per_m_K2_s": {"300 K": 3.0, "600 K": 7.7, "900 K": 12}, "doping_at_that_power_factor_per_cm3": {"300 K": 4e+19, "600 K": 9e+19, "900 K": 1e+20}, "seebeck_coefficient_at_that_power_factor_microvolt_per_K": {"300 K": -135, "600 K": -148, "900 K": -157}, "gap_of_these_bands_eV": 2.24}, "ground_state": {"method": "r²SCAN", "program": "dft", "energy_above_hull_meV_per_atom": 0, "magnetic_order": "none"}, "notes_on_the_results": {"notes": ["The bands have a gap of 2.24 eV, against a gap of 2.24 eV without spin–orbit coupling.", "Within 0.3 eV of their bottom, the conduction bands have minima at Γ (one valley)."]}, "run_times": {"this_property": ["r²SCAN+SOC single point with band energies, 2 runs (22 atoms, 36 k-points): 61 s (bands at 20 k-points) and 2.0 min (bands at 33 k-points) on 16 vCPUs (Intel Xeon).", "BoltzTraP2, band interpolation and Boltzmann transport (22 atoms, 48 bands, 33 irreducible k-points): 7 s on 4 vCPUs (AMD EPYC).", "BoltzTraP2, band interpolation and search for valleys (22 atoms, 48 bands, 33 irreducible k-points): 2 s on 4 vCPUs (AMD EPYC).", "Together these used 50 vCPU-minutes."]}}